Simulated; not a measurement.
{"subject": "A step of wet etching: the Si–H bond of Si(OH)F₂–H, attacked in water by water, with 3 further water molecules", "context": "The molecule can be a dissolved product of etching. The etchant is met in rinses and every aqueous bath. Clusters and etchants are crossed systematically, so this needn't be a workable etch, and one step's rate isn't a film's etch rate.", "cluster_smiles": "O[Si:1](F)(F)[H:2]", "etchant_smiles": "[OH2:3]", "numbered_atoms": "1 is the centre, 2 leaves it, and 3 or an atom like it attacks. Protons on N, O, S and halogens are free to move, so the names are of the starting forms.", "total_charge": 0, "method": {"search": "A learned potential (OrbMol-v2), with a correction for the solvent that we fitted to DFT, searched at random for the complexes, intermediates and saddles, with protons passing directly or by way of the other molecules. It kept only paths on which the named etchant breaks the named bond, though a water may bind the centre too, and which leave the cluster's other bonds whole. So an attack by another of the molecules, on another bond or on a capping group may be faster. Most of that search ran on a quicker network that we taught to copy the potential, which then refined the lowest. All structures are closed shells, so no path by way of radicals, or of the solid's own electrons and holes, was searched.", "structures_and_vibrations": "B3LYP-D4 in PySCF, in a C-PCM continuum of water with SMD's radii (but at least 2 Å for metals), then converged the lowest candidates, followed each saddle downhill to both its ends by relaxations in short steps, and gave the vibrations, by differences of its forces. Its basis is def2-SVP on H to F, and def2-TZVP on heavier atoms without the main groups' f functions, with diffuse functions on N, chalcogens and halogens. Every structure, vibration and energy here is from DFT or beyond. ", "energies": "Final energies are single points by PySCF, in the def2-TZVPD basis with density fitting, in SMD's continuum of water at 25 °C, with SMD18's radii for Br and I and at least 2 Å for each metal. Elements past Kr have def2's scalar-relativistic core potentials, and there is no other relativity, no spin–orbit coupling and no counterpoise correction. The second continuum is C-PCM, with 1.2 times the van der Waals radii (1.32 Å for H, and at least 2.4 Å for metals) and no surface tensions. The values in a vacuum are on the same structures. There most ions with two or more negative charges don't bind their last electrons, which only the basis holds in. CCSD(T) is a composite estimate of its basis limit in a vacuum, with ωB97M-V's solvation energy added: Hartree–Fock in quadruple zeta, MP2's correlation extrapolated from triple and quadruple zeta (both by PySCF), and Psi4's DLPNO-CCSD(T) less its local MP2 in triple zeta, with its normal cut-offs, but for a tight one on pairs and looser ones on triples. The bases are jun-cc-pV(n+d)Z for H, B to F and Al to Cl, cc-pwCVnZ for the d block, and aug-cc-pwCVnZ less its highest diffuse shell for the heavier p block, with core potentials from Cu on. The d block's outer cores and the heavier p block's d shells are correlated, and other cores are frozen. On 14 small reactions of ours, the local approximation was 0.014 eV (0.6% of their mean size) from canonical CCSD(T) on average, and at most 0.04 eV (3%), and bound every complex a little too weakly.", "charges_and_bond_orders": "Charges, Wiberg's bond orders (both in intrinsic atomic orbitals) and frontier levels are ωB97M-V's in SMD. Atoms are numbered by their lines in that point's own structure, and angles are in degrees.", "free_energies": "A free energy adds to each method's energy the zero-point and thermal terms of a rigid rotor and harmonic oscillator, with Grimme's free-rotor entropy for soft modes, at 1 mol/L. Each state is the lowest arrangement that was found for it, with no symmetry number or entropy of conformers, so values are for one bond. Changes of conformer and of hydrogen bonds, the moves of protons away from an intermediate's centre or within the reactants' and products' complexes, and a metal's uptake of water are all taken to be fast.", "barriers_and_rates": "The barrier is the largest rise in free energy along the path, from the separate reactants, their complex, or any intermediate that is reached before that rise's top. B3LYP-D4, with estimated thermal terms, judges which minima off the path are so reached. But where such a minimum seemed deep enough to raise the barrier, and its way in lay within about 30 kJ/mol of that top, ωB97M-V at 25 °C settles it for all methods. Every method's barrier is along the path that is lowest by ωB97M-V, which needn't be its own lowest. Rates are Eyring's, with no tunnelling or recrossing. The continuum is that of pure water at 25 °C at every temperature, which is a rough stand-in for a hot or concentrated bath, and its own entropy is counted in the energy. Bringing molecules together costs a gas's entropy here, so a barrier from the separate reactants probably grows too fast with temperature, by roughly 15 kJ/mol in 100 K, and these rates give no reliable activation energy."}, "known_errors": "These calculations missed their check against measurements, in every method. On 31 measured rates of molecules in water, ωB97M-V's barriers are 13 kJ/mol (17%) off on average, which is over a hundredfold in rate. It orders 49 of 53 clearly different pairs of molecules' rates rightly, but its differences are about as far off as the measured ones are large. Against 19 etch rates of Si, Ge and their compounds, each taken as one site's barrier, it's 27 kJ/mol (30%) off, and orders only 16 of 21 clear pairs rightly, so it doesn't predict selectivities. Its 22 activation energies are 30 kJ/mol (51%) too low on average. No molecule tested an oxidation, fluoride's attack on Si, or any bond of Si or Ge but Si–O, and nothing tested HfO₂, ZrO₂, a low-k film or any III–V compound but AlN. For Si–Si and Si–H bonds, ωB97M-V's barriers are 4 kJ/mol (5%) off on average against five etch rates of silicon, in baths with no oxidant. In our own tests, three new searches in place of the one, with an earlier and less thorough way of following them up, moved 102 barriers by 4 kJ/mol (6%) on average, 13 of them by over 10, and by at most 26. Converging and vibrating the structures again in a triple-zeta basis on every atom moved 21 smaller cases' barriers by 1.2 kJ/mol (1.4%) on average, and by at most 4. The forces leave out the grid's response. Adding it, on a finer grid, moved 34 structures' free energies by 0.3 kJ/mol on average (0.4% of a typical barrier), and by at most 3.", "separate_reactants": {"about": "The zero of every level is the cluster alone at 1 mol/L, and the etchant together with its waters at 13.8 mol/L, which is pure water's 55.3 shared among such clusters, each in the continuum.", "cluster": {"centre": "Si2", "centre's_charge": 1.83, "centre's_neighbours": [{"atoms": "Si2–H6", "group": "H, which leaves", "length_ang": 1.456, "bond_order": 0.87, "charge": -0.19}, {"atoms": "Si2–O1", "group": "OH", "length_ang": 1.611, "bond_order": 0.82, "charge": -0.91, "hydrogen_bonds_accepted": 0, "angle_from_the_leaving_atom": 110}, {"atoms": "Si2–F3", "group": "F", "length_ang": 1.605, "bond_order": 0.63, "charge": -0.58, "hydrogen_bonds_accepted": 0, "angle_from_the_leaving_atom": 110}, {"atoms": "Si2–F4", "group": "F", "length_ang": 1.605, "bond_order": 0.63, "charge": -0.58, "hydrogen_bonds_accepted": 0, "angle_from_the_leaving_atom": 110}], "highest_filled_eV": -12.72, "lowest_empty_eV": 0.904}, "etchant_with_its_waters": {"molecules": "4 H₂O", "highest_filled_eV": -11.552}}, "mechanism": "associative: the centre takes a new group, and the bond breaks afterwards", "lowest_path_found": [{"point": "the reactants' complex", "molecules": "SiH₂OF₂ + 4 H₂O", "free_energy_at_25_C_kJ_per_mol": {"ωB97M-V": 14.6, "PBE0-D3(BJ)": 10.9, "r²SCAN-D4": 9.2, "LC-ωPBE-D3(BJ)": 15.3, "CCSD(T)": 17.2, "ωB97M-V in C-PCM": 17.1}, "energy_without_thermal_terms_by_ωB97M-V_kJ_per_mol": -29.9, "centre": "Si2", "centre's_charge": 1.8, "centre's_neighbours": [{"atoms": "Si2–H5", "group": "H, which leaves", "length_ang": 1.459, "bond_order": 0.87, "charge": -0.19}, {"atoms": "Si2–O1", "group": "OH", "length_ang": 1.599, "bond_order": 0.87, "charge": -0.93, "hydrogen_bonds_accepted": 0, "angle_from_the_leaving_atom": 112}, {"atoms": "Si2–F3", "group": "F", "length_ang": 1.609, "bond_order": 0.63, "charge": -0.59, "hydrogen_bonds_accepted": 0, "angle_from_the_leaving_atom": 109}, {"atoms": "Si2–F4", "group": "F", "length_ang": 1.613, "bond_order": 0.62, "charge": -0.58, "hydrogen_bonds_accepted": 0, "angle_from_the_leaving_atom": 109}]}, {"point": "saddle 1", "what": "Between the two ends of its descents, Si2–O9 forms.", "unstable_mode_per_cm": "100i", "that_mode_mostly_changes": ["Si2–O9"], "free_energy_at_25_C_kJ_per_mol": {"ωB97M-V": 21.6, "PBE0-D3(BJ)": 24.4, "r²SCAN-D4": 21.0, "LC-ωPBE-D3(BJ)": 25.6, "CCSD(T)": 25.1, "ωB97M-V in C-PCM": 22.2}, "energy_without_thermal_terms_by_ωB97M-V_kJ_per_mol": -25.9, "centre": "Si2", "centre's_charge": 1.76, "centre's_neighbours": [{"atoms": "Si2–H5", "group": "H, which leaves", "length_ang": 1.46, "bond_order": 0.84, "charge": -0.23}, {"atoms": "Si2–O1", "group": "OH", "length_ang": 1.625, "bond_order": 0.8, "charge": -0.93, "hydrogen_bonds_accepted": 0, "angle_from_the_leaving_atom": 123}, {"atoms": "Si2–F3", "group": "F", "length_ang": 1.62, "bond_order": 0.61, "charge": -0.6, "hydrogen_bonds_accepted": 0, "angle_from_the_leaving_atom": 116}, {"atoms": "Si2–F4", "group": "F", "length_ang": 1.646, "bond_order": 0.56, "charge": -0.62, "hydrogen_bonds_accepted": 0, "angle_from_the_leaving_atom": 99}, {"atoms": "Si2–O9", "group": "OH₂", "length_ang": 2.3, "bond_order": 0.22, "charge": -0.75, "hydrogen_bonds_accepted": 0, "angle_from_the_leaving_atom": 77}]}, {"point": "intermediate 1", "what": "an adduct", "molecules": "SiH₄O₂F₂ + 3 H₂O", "free_energy_at_25_C_kJ_per_mol": {"ωB97M-V": 17.8, "PBE0-D3(BJ)": 20.2, "r²SCAN-D4": 15.7, "LC-ωPBE-D3(BJ)": 20.2, "CCSD(T)": 22.6, "ωB97M-V in C-PCM": 23.3}, "energy_without_thermal_terms_by_ωB97M-V_kJ_per_mol": -34.8, "centre": "Si2", "centre's_charge": 1.74, "centre's_neighbours": [{"atoms": "Si2–H5", "group": "H, which leaves", "length_ang": 1.468, "bond_order": 0.82, "charge": -0.24}, {"atoms": "Si2–O1", "group": "OH", "length_ang": 1.641, "bond_order": 0.77, "charge": -0.93, "hydrogen_bonds_accepted": 0, "angle_from_the_leaving_atom": 123}, {"atoms": "Si2–F3", "group": "F", "length_ang": 1.635, "bond_order": 0.59, "charge": -0.61, "hydrogen_bonds_accepted": 0, "angle_from_the_leaving_atom": 119}, {"atoms": "Si2–F4", "group": "F", "length_ang": 1.676, "bond_order": 0.53, "charge": -0.64, "hydrogen_bonds_accepted": 0, "angle_from_the_leaving_atom": 94}, {"atoms": "Si2–O6", "group": "OH₂", "length_ang": 2.007, "bond_order": 0.34, "charge": -0.72, "hydrogen_bonds_accepted": 0, "angle_from_the_leaving_atom": 83}]}, {"point": "saddle 2", "what": "Between the two ends of its descents, Si2–H5 breaks, H12 moves from O6 to O7, H13 moves from O7 to H5 and H16 moves from O8 to O6.", "unstable_mode_per_cm": "704i", "that_mode_mostly_changes": ["O7–H13", "H5–H13"], "free_energy_at_25_C_kJ_per_mol": {"ωB97M-V": 77.3, "PBE0-D3(BJ)": 67.7, "r²SCAN-D4": 52.9, "LC-ωPBE-D3(BJ)": 75.6, "CCSD(T)": 87.1, "ωB97M-V in C-PCM": 84.6}, "energy_without_thermal_terms_by_ωB97M-V_kJ_per_mol": 40.9, "centre": "Si2", "centre's_charge": 1.9, "centre's_neighbours": [{"atoms": "Si2–H5", "group": "H, which leaves", "length_ang": 1.695, "bond_order": 0.36, "charge": -0.27}, {"atoms": "Si2–O1", "group": "OH", "length_ang": 1.656, "bond_order": 0.73, "charge": -0.91, "hydrogen_bonds_accepted": 0, "angle_from_the_leaving_atom": 85}, {"atoms": "Si2–F3", "group": "F", "length_ang": 1.665, "bond_order": 0.55, "charge": -0.63, "hydrogen_bonds_accepted": 0, "angle_from_the_leaving_atom": 176}, {"atoms": "Si2–F4", "group": "F", "length_ang": 1.635, "bond_order": 0.58, "charge": -0.6, "hydrogen_bonds_accepted": 0, "angle_from_the_leaving_atom": 86}, {"atoms": "Si2–O8", "group": "OH", "length_ang": 1.651, "bond_order": 0.73, "charge": -0.91, "hydrogen_bonds_accepted": 1, "angle_from_the_leaving_atom": 87}], "other_changing_bonds": [{"atoms": "H5–H13", "length_ang": 0.967, "bond_order": 0.42}, {"atoms": "O7–H13", "length_ang": 1.269, "bond_order": 0.38}]}, {"point": "the products' complex", "molecules": "SiH₂O₂F₂ + H₂ + 3 H₂O", "free_energy_at_25_C_kJ_per_mol": {"ωB97M-V": -80.0, "PBE0-D3(BJ)": -77.5, "r²SCAN-D4": -88.9, "LC-ωPBE-D3(BJ)": -77.6, "CCSD(T)": -80.8, "ωB97M-V in C-PCM": -81.3}, "energy_without_thermal_terms_by_ωB97M-V_kJ_per_mol": -97.5, "centre": "Si2", "centre's_charge": 2.06, "centre's_neighbours": [{"atoms": "Si2–H5", "group": "H₂, which leaves", "length_ang": 3.696, "bond_order": 0, "charge": 0.0}, {"atoms": "Si2–O1", "group": "OH", "length_ang": 1.6, "bond_order": 0.83, "charge": -0.95, "hydrogen_bonds_accepted": 0}, {"atoms": "Si2–F3", "group": "F", "length_ang": 1.604, "bond_order": 0.62, "charge": -0.59, "hydrogen_bonds_accepted": 0}, {"atoms": "Si2–F4", "group": "F", "length_ang": 1.605, "bond_order": 0.62, "charge": -0.59, "hydrogen_bonds_accepted": 0}, {"atoms": "Si2–O7", "group": "OH", "length_ang": 1.605, "bond_order": 0.81, "charge": -0.94, "hydrogen_bonds_accepted": 0}], "imaginary_modes_counted_as_real_per_cm": ["19i"]}], "barrier": {"at_25_C_kJ_per_mol": {"ωB97M-V": 77.3, "PBE0-D3(BJ)": 67.7, "r²SCAN-D4": 52.9, "LC-ωPBE-D3(BJ)": 75.6, "CCSD(T)": 87.1, "ωB97M-V in C-PCM": 84.6}, "range_over_the_methods_kJ_per_mol": 34.2, "that_range_as_percent_of_ωB97M-V's_barrier": 44, "by_ωB97M-V_it_runs": "from the separate reactants to saddle 2", "its_parts_by_ωB97M-V_kJ_per_mol": {"energy_in_a_vacuum": 77.1, "the_continuum": -36.2, "zero_point_energy": -2.5, "thermal_enthalpy": -0.5, "minus_T_times_entropy": 39.5}, "the_same_rise_by_the_structures'_B3LYP-D4_kJ_per_mol": 78.4}, "rates": [{"celsius": 25, "barrier_by_ωB97M-V_kJ_per_mol": 77.3, "log10_of_the_rate_per_second_in_pure_water": {"ωB97M-V": -0.7, "PBE0-D3(BJ)": 0.9, "r²SCAN-D4": 3.5, "LC-ωPBE-D3(BJ)": -0.5, "CCSD(T)": -2.5, "ωB97M-V in C-PCM": -2.0}}, {"celsius": 80, "barrier_by_ωB97M-V_kJ_per_mol": 85.4, "log10_of_the_rate_per_second_in_pure_water": {"ωB97M-V": 0.2, "PBE0-D3(BJ)": 1.6, "r²SCAN-D4": 3.8, "LC-ωPBE-D3(BJ)": 0.5, "CCSD(T)": -1.2, "ωB97M-V in C-PCM": -0.9}}, {"celsius": 160, "barrier_by_ωB97M-V_kJ_per_mol": 97.4, "log10_of_the_rate_per_second_in_pure_water": {"ωB97M-V": 1.2, "PBE0-D3(BJ)": 2.4, "r²SCAN-D4": 4.1, "LC-ωPBE-D3(BJ)": 1.4, "CCSD(T)": 0.0, "ωB97M-V in C-PCM": 0.3}}], "another_path": {"mechanism": "associative: the centre takes a new group, and the bond breaks afterwards", "points": ["the reactants' complex", "saddle 1", "intermediate 1", {"point": "saddle 3", "what": "Between the two ends of its descents, H13 moves from O1 to O7 and H18 moves from O7 to O9.", "unstable_mode_per_cm": "309i", "that_mode_mostly_changes": ["O7–H18", "O9–H18"], "free_energy_at_25_C_kJ_per_mol": {"ωB97M-V": 44.3, "PBE0-D3(BJ)": 36.2, "r²SCAN-D4": 29.9, "LC-ωPBE-D3(BJ)": 38.6, "CCSD(T)": 57.0, "ωB97M-V in C-PCM": 50.3}, "energy_without_thermal_terms_by_ωB97M-V_kJ_per_mol": -1.7, "centre": "Si2", "centre's_charge": 1.73, "centre's_neighbours": [{"atoms": "Si2–H5", "group": "H, which leaves", "length_ang": 1.48, "bond_order": 0.81, "charge": -0.26}, {"atoms": "Si2–O1", "group": "OH", "length_ang": 1.761, "bond_order": 0.56, "charge": -0.89, "hydrogen_bonds_accepted": 1, "angle_from_the_leaving_atom": 89}, {"atoms": "Si2–F3", "group": "F", "length_ang": 1.735, "bond_order": 0.48, "charge": -0.67, "hydrogen_bonds_accepted": 0, "angle_from_the_leaving_atom": 89}, {"atoms": "Si2–F4", "group": "F", "length_ang": 1.656, "bond_order": 0.57, "charge": -0.62, "hydrogen_bonds_accepted": 0, "angle_from_the_leaving_atom": 121}, {"atoms": "Si2–O6", "group": "OH", "length_ang": 1.689, "bond_order": 0.67, "charge": -0.88, "hydrogen_bonds_accepted": 1, "angle_from_the_leaving_atom": 125}], "other_changing_bonds": [{"atoms": "O1–H13", "length_ang": 1.542, "bond_order": 0.18}, {"atoms": "O7–H13", "length_ang": 1.025, "bond_order": 0.66}, {"atoms": "O7–H18", "length_ang": 1.28, "bond_order": 0.36}, {"atoms": "O9–H18", "length_ang": 1.148, "bond_order": 0.48}]}, {"point": "intermediate 2", "what": "an adduct", "molecules": "SiH₃O₂F₂⁻ + H₃O⁺ + 2 H₂O", "free_energy_at_25_C_kJ_per_mol": {"ωB97M-V": 28.9, "PBE0-D3(BJ)": 25.7, "r²SCAN-D4": 18.5, "LC-ωPBE-D3(BJ)": 27.5, "CCSD(T)": 39.5, "ωB97M-V in C-PCM": 38.3}, "energy_without_thermal_terms_by_ωB97M-V_kJ_per_mol": -32.2, "centre": "Si2", "centre's_charge": 1.72, "centre's_neighbours": [{"atoms": "Si2–H5", "group": "H, which leaves", "length_ang": 1.476, "bond_order": 0.82, "charge": -0.25}, {"atoms": "Si2–O1", "group": "OH", "length_ang": 1.688, "bond_order": 0.68, "charge": -0.89, "hydrogen_bonds_accepted": 1, "angle_from_the_leaving_atom": 123}, {"atoms": "Si2–F3", "group": "F", "length_ang": 1.735, "bond_order": 0.45, "charge": -0.64, "hydrogen_bonds_accepted": 1, "angle_from_the_leaving_atom": 90}, {"atoms": "Si2–F4", "group": "F", "length_ang": 1.729, "bond_order": 0.48, "charge": -0.67, "hydrogen_bonds_accepted": 0, "angle_from_the_leaving_atom": 90}, {"atoms": "Si2–O7", "group": "OH", "length_ang": 1.702, "bond_order": 0.65, "charge": -0.86, "hydrogen_bonds_accepted": 1, "angle_from_the_leaving_atom": 122}]}, {"point": "saddle 4", "what": "Between the two ends of its descents, Si2–H5 breaks and H17 moves from O9 to H5.", "unstable_mode_per_cm": "763i", "that_mode_mostly_changes": ["O9–H17", "H5–H17"], "free_energy_at_25_C_kJ_per_mol": {"ωB97M-V": 77.9, "PBE0-D3(BJ)": 69.5, "r²SCAN-D4": 56.4, "LC-ωPBE-D3(BJ)": 76.1, "CCSD(T)": 87.4, "ωB97M-V in C-PCM": 87.2}, "energy_without_thermal_terms_by_ωB97M-V_kJ_per_mol": 39.3, "centre": "Si2", "centre's_charge": 1.89, "centre's_neighbours": [{"atoms": "Si2–H5", "group": "H, which leaves", "length_ang": 1.674, "bond_order": 0.37, "charge": -0.27}, {"atoms": "Si2–O1", "group": "OH", "length_ang": 1.642, "bond_order": 0.76, "charge": -0.94, "hydrogen_bonds_accepted": 0, "angle_from_the_leaving_atom": 89}, {"atoms": "Si2–F3", "group": "F", "length_ang": 1.675, "bond_order": 0.54, "charge": -0.64, "hydrogen_bonds_accepted": 0, "angle_from_the_leaving_atom": 175}, {"atoms": "Si2–F4", "group": "F", "length_ang": 1.641, "bond_order": 0.57, "charge": -0.61, "hydrogen_bonds_accepted": 0, "angle_from_the_leaving_atom": 82}, {"atoms": "Si2–O7", "group": "OH", "length_ang": 1.661, "bond_order": 0.72, "charge": -0.93, "hydrogen_bonds_accepted": 0, "angle_from_the_leaving_atom": 87}], "other_changing_bonds": [{"atoms": "H5–H17", "length_ang": 0.977, "bond_order": 0.41}, {"atoms": "O9–H17", "length_ang": 1.25, "bond_order": 0.39}], "other_imaginary_modes_counted_as_real_per_cm": ["12i"]}, "the products' complex"], "barrier_at_25_C_kJ_per_mol": {"ωB97M-V": 77.9, "PBE0-D3(BJ)": 69.5, "r²SCAN-D4": 56.4, "LC-ωPBE-D3(BJ)": 76.1, "CCSD(T)": 87.4, "ωB97M-V in C-PCM": 87.2}}, "net_reaction": {"about": "That bond's reaction with the neutral reagent, between separate molecules in the continuum with no explicit water, each at 1 mol/L but for water, which is pure. Against eight measured equilibria, ωB97M-V's net reactions are 28 kJ/mol (109%) too favourable for the four in which HF replaces a borate's OH, and 6 (47%) off on average for the rest.", "smiles": "O + O[SiH](F)F >> O[Si](O)(F)F + [H][H]", "free_energy_at_25_C_kJ_per_mol": {"ωB97M-V": -86.0, "PBE0-D3(BJ)": -79.9, "r²SCAN-D4": -93.8, "LC-ωPBE-D3(BJ)": -82.1, "CCSD(T)": -86.1, "ωB97M-V in C-PCM": -93.7}, "energy_without_thermal_terms_by_ωB97M-V_kJ_per_mol": -72.6}, "starts_in_the_search": 8958, "series": ["Si–H, with OH or F on the centre, in which what changes is the number of F groups on the centre", "Si(OH)F₂–H with each etchant"], "structures_ang": {"the separate cluster": ["O -0.076 -0.107 1.267", "Si -0.132 0.186 -0.316", "F -0.520 -1.137 -1.138", "F 1.315 0.588 -0.883", "H 0.504 -0.777 1.667", "H -1.091 1.247 -0.597"], "the reactants' complex": ["O 0.072 2.327 0.475", "Si -1.365 2.094 -0.186", "F -2.157 0.885 0.521", "F -1.236 1.608 -1.719", "H -2.186 3.298 -0.140", "O -0.901 -2.182 -0.500", "O 0.311 -1.540 1.868", "O 1.751 0.334 0.595", "O 0.902 -0.626 -1.892", "H 0.394 0.107 -2.273", "H -0.280 -1.677 -1.082", "H -0.799 -3.109 -0.763", "H -0.197 -1.832 1.068", "H -0.348 -1.142 2.457", "H 2.642 0.460 0.954", "H 1.303 -0.356 1.160", "H 1.327 -0.244 -1.092", "H 0.765 1.596 0.550"], "saddle 1": ["O 1.023 0.680 -1.715", "Si -0.321 0.359 -2.569", "F -1.275 1.641 -2.838", "F 0.354 0.275 -4.068", "H -0.993 -0.937 -2.549", "O 0.771 1.475 0.850", "O -0.878 -1.895 0.741", "O 1.029 -0.768 2.439", "O -1.453 0.406 -0.568", "H 0.968 0.949 -0.762", "H 1.344 2.203 1.134", "H 0.935 0.735 1.482", "H -0.224 -1.578 1.405", "H -1.601 -2.279 1.260", "H 0.795 -0.673 3.376", "H 1.900 -1.196 2.439", "H -1.310 -0.459 -0.096", "H -1.063 1.063 0.039"], "intermediate 1": ["O 1.862 0.054 0.124", "Si 1.365 1.238 1.145", "F 0.935 2.653 0.447", "F 2.914 1.775 1.490", "H 1.018 0.991 2.550", "O -0.564 0.775 0.845", "O -1.083 -1.820 1.260", "O 0.070 -1.554 -1.233", "O -1.390 0.745 -1.752", "H 1.212 -0.519 -0.346", "H -0.900 0.857 -0.085", "H -0.504 -2.248 1.910", "H -0.667 -1.998 0.386", "H -0.797 -0.157 1.126", "H 0.384 -2.104 -1.966", "H -0.497 -0.855 -1.629", "H -2.345 0.754 -1.927", "H -1.014 1.415 -2.345"], "saddle 2": ["O 1.404 -1.911 -1.599", "Si 0.461 -1.336 -0.365", "F -0.742 -2.448 -0.661", "F 0.740 -1.901 1.144", "H 1.757 -0.282 -0.080", "O -0.357 2.168 1.190", "O 2.027 1.202 1.570", "O -0.489 0.008 -0.485", "O -3.114 -0.230 -1.090", "H 2.259 -1.475 -1.723", "H -0.974 2.051 1.929", "H 1.142 1.696 1.536", "H 1.873 0.340 0.652", "H 2.708 1.826 1.262", "H -1.442 -0.140 -0.730", "H -0.528 1.409 0.578", "H -3.406 -1.151 -1.179", "H -3.319 0.173 -1.949"], "the products' complex": ["O -1.131 -1.044 -1.349", "Si 0.398 -1.327 -1.726", "F 0.638 -0.672 -3.171", "F 0.667 -2.889 -1.978", "H 0.058 2.334 -2.111", "O -0.635 0.663 2.453", "O 1.522 -0.864 -0.678", "O 1.299 1.461 0.606", "O -1.985 -1.257 1.097", "H -1.460 -1.146 -0.396", "H 1.462 0.015 -0.211", "H 0.080 0.976 1.853", "H -0.178 0.347 3.247", "H -0.573 2.158 -1.722", "H 0.963 2.142 0.000", "H 2.127 1.820 0.964", "H -1.767 -2.122 1.478", "H -1.484 -0.594 1.643"], "saddle 3": ["O 0.744 -0.173 1.358", "Si 1.275 1.479 1.056", "F 1.869 3.077 0.738", "F 1.274 1.832 2.674", "H 2.485 0.930 0.406", "O -0.175 1.848 0.271", "O 1.037 -1.993 -0.426", "O -2.115 0.258 -0.696", "O -0.994 -1.789 -1.735", "H -0.109 -0.277 1.807", "H -1.574 -2.559 -1.604", "H -0.235 2.764 -0.040", "H 0.942 -1.290 0.313", "H 1.106 -2.856 0.014", "H -1.401 0.855 -0.339", "H -2.608 0.796 -1.336", "H -1.483 -0.968 -1.345", "H -0.039 -1.935 -1.116"], "intermediate 2": ["O 0.756 -1.114 1.487", "Si 1.473 -1.119 -0.042", "F 1.567 0.612 0.037", "F 1.379 -2.843 -0.144", "H 2.936 -1.180 -0.231", "O -1.541 0.700 -0.968", "O 0.407 -0.956 -1.358", "O 0.093 2.682 -0.914", "O -1.686 0.193 1.533", "H 0.586 -2.005 1.829", "H 0.119 -1.805 -1.729", "H -1.027 1.586 -0.983", "H -1.725 0.513 0.031", "H -0.825 0.012 -1.214", "H -0.083 3.363 -0.245", "H 0.768 2.090 -0.516", "H -0.827 -0.292 1.621", "H -2.371 -0.437 1.805"], "saddle 4": ["O 0.863 -0.019 -1.913", "Si 1.716 -0.966 -0.879", "F 2.300 -1.959 -2.095", "F 3.225 -0.482 -0.453", "H 1.277 0.063 0.366", "O -2.453 0.851 0.716", "O 1.047 -2.195 0.015", "O -0.631 2.070 -1.038", "O -0.305 -0.117 1.920", "H 0.348 0.741 -1.540", "H -3.037 1.403 1.262", "H -3.035 0.200 0.291", "H -0.433 -1.060 2.128", "H 1.131 -3.076 -0.383", "H -1.311 1.715 -0.424", "H -0.113 2.691 -0.503", "H 0.571 -0.065 1.030", "H -1.160 0.204 1.501"]}, "run_times": ["search by a learned potential (OrbMol-v2) plus a model of solvation, 2 runs (12 to 18 atoms): 287 to 962 s each on 16 vCPUs (AMD EPYC).", "convergence of saddles, with the descents to their ends, by B3LYP-D4 in C-PCM water, in PySCF, 5 runs (18 atoms): 339 to 802 s each on 4 vCPUs (AMD EPYC, Intel Xeon).", "relaxation of the lowest candidates by B3LYP-D4 in C-PCM water, in PySCF, 9 runs (2 to 18 atoms): 12 to 296 s each on 4 vCPUs (AMD EPYC, Intel Xeon).", "vibrations by B3LYP-D4 in C-PCM water, in PySCF, 8 runs (18 atoms): 159 to 280 s each on 16 vCPUs (AMD EPYC, Intel Xeon).", "def2-TZVPD single points in PySCF, in four functionals in SMD water, and in ωB97M-V also in C-PCM and a vacuum, 15 runs (2 to 18 atoms): 5 to 396 s each on 4 vCPUs (AMD EPYC, Intel Xeon).", "search by a learned potential (OrbMol-v2) plus a model of solvation, 4 runs (2 to 7 atoms): 10 to 119 s each on 4 vCPUs (AMD EPYC).", "vibrations by B3LYP-D4 in C-PCM water, in PySCF, 5 runs (2 to 12 atoms): 4 to 235 s each on 4 vCPUs (AMD EPYC, Intel Xeon)."]}